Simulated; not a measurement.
{"formula": "Pt2Al3", "space_group": "P-3m1", "property": "relaxed structure and ground state", "method": {"name": "B3LYP", "program": "dft", "in_general": "The crystal is relaxed with density functional theory in a plane-wave PAW code, using B3LYP, a hybrid functional that was fitted to molecules, with a fifth of exact exchange, with spin. DFT starts from a learned potential's guess (PET-MAD or PET-OMat) where that lies near the starting structure, and from the starting structure too where the guess goes far. A few collinear magnetic orders are tried wherever a moment survives, and the relaxation keeps the starting symmetry unless such an order lowers it. All this is at 0 K, for perfectly ordered crystals, without zero-point energy, spin–orbit coupling, a Hubbard U or long-range dispersion forces. Here r²SCAN relaxes each crystal first and searches its magnetic orders. B3LYP then relaxes it again on a coarser k-mesh, and its energy is corrected to the usual mesh by the change that r²SCAN shows between the two. In HSE06, where we tested it, that leaves an error of about 2 meV per atom in an insulator, and up to 20 in a metal. Where both functionals give a crystal no moments and a gap of over 0.15 eV, and r²SCAN shows that the coarser mesh displaces its structure, that is corrected in the same way."}, "notes": ["B3LYP began from r²SCAN's result, and ran on a coarser k-mesh. Its energy is corrected to the usual mesh by the change that r²SCAN shows between the two, which in a metal leaves it uncertain by 5 to 20 meV per atom."], "values": {"volume_Å3_per_atom": 16.41, "density_g_per_cm3": 9.53, "formation_energy_eV_per_atom": -1.247, "band_gap_eV": 0.0, "magnetic_order": "none"}, "structure": {"cell": {"a": 4.261, "c": 5.218}, "sites": [["Pt", "2d", "1/3", "2/3", 0.1686], ["Al", "1a", 0, 0, 0], ["Al", "2d", "1/3", "2/3", 0.6481]], "relaxed_in": "B3LYP", "starting_structure": "a calculated one from the Materials Project", "before_relaxation": {"space_group": "P-3m1", "cell": {"a": 4.207, "c": 5.189}, "sites": [["Pt", "2d", "1/3", "2/3", 0.1661], ["Al", "1a", 0, 0, 0], ["Al", "2d", "1/3", "2/3", 0.6468]]}}, "notes_on_the_results": {"notes": ["Relaxed Pt₂Al₃: space group P-3m1, 5 atoms in the primitive cell, 16.41 Å³ per atom, 9.53 g/cm³", "Neighbours: Pt has 8 Al at 2.50 to 2.72 Å. Al1 has 6 Pt at 2.61 Å and 6 Al at 3.07 Å. Al2 has 5 Pt (1 at 2.50, 3 at 2.64 and 1 at 2.72 Å) and 6 Al (3 at 2.91 and 3 at 3.07 Å). The shortest Pt–Pt distance is 3.02 Å.", "Formation energy: −1.247 eV per atom, from fcc Pt (space group Fm-3m, ferromagnetic in the lowest state that our search found in B3LYP, unlike the real metal) and fcc Al (space group Fm-3m).", "Magnetism: no moments. No lower state with moments came from a search in r²SCAN, or from a start with high spins in B3LYP.", "r²SCAN had relaxed the crystal to 15.94 Å³ per atom.", "Band gap (B3LYP): none, so it is a metal."]}, "run_times": {"this_calculation": ["r²SCAN single point, 7 runs (5 atoms): from 3 s (144 k-points) to 7 s (525 k-points, spin-polarised, light settings) on 4 vCPUs (AMD EPYC), summing to 38 s.", "r²SCAN relaxation (5 atoms, 525 k-points, 5 steps): 9 s on 4 vCPUs (AMD EPYC).", "r²SCAN relaxation (5 atoms, 1,152 k-points, 4 steps): 4 s on 16 vCPUs (AMD EPYC).", "B3LYP single point, 3 runs (5 atoms, 144 k-points): from 15 s to 2.4 min (spin-polarised) on 16 vCPUs, summing to 3.4 min.", "B3LYP relaxation (5 atoms, 144 k-points, 6 steps): 95 s on 16 vCPUs (AMD EPYC).", "Together these used 84 vCPU-minutes."]}}